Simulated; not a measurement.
{"material": "amorphous SiO₂/largely crystalline HfO₂ with an oxide layer of 50% Ga and 50% In", "family": "dipole layers between amorphous silica and largely crystalline hafnia", "design": {"dopant": "Ga", "codopant": "In", "share": 50}, "added_cations_1e14_per_cm2": {"Ga": 3.63, "In": 3.63}, "method": "Learned potentials made this structure. NEP89 quenched the two films, and PET-MAD relaxed them, and then, with every mass set to 25 u, melted the middle of the stack at 5000 K, held it at 3200 K for 4.5 ps, cooled it to 1400 K in 9 ps and then to 100 K, and relaxed it. r²SCAN at 500 eV (PAW, Γ point, dipole correction) then relaxed it for up to 12 steps, towards 0.12 eV/Å. Atoms tagged 0 stayed where the potentials put them, and those tagged 2 moved as one body. The undoped stacks' and crystalline oxides' values were calculated beforehand in the DFT code, with the same PAW files. A threshold shift is the vacuum step of a blank, which is the same stack with a layer of HfO₂, less this stack's.", "check_against_measurements": "This method missed its check: for six elements, differences between mean shifts were 0.32 V off, where 0.25 was allowed and predicting no change gives 0.44. That supports a large change's direction, and not its size. The other quantities are unchecked. No measured shift was compared for Ga. No measured shift was compared for In.", "limits": "There is no silicon channel, gate metal or fixed charge, and the layer was put at the interface by hand. The potentials have no explicit long-range electrostatics. PET-MAD's energies favour large dipoles more than r²SCAN's do, so it probably exaggerates differences between layers. The slab's free faces can set its gap. The melt's height is fixed by an assumed volume for each oxide, which the added thickness mostly repeats.", "note": "This is one small glass. Its step scatters from glass to glass by 0.6 to 1.2 V, depending on the layer, so only the mean of many is a prediction. A state's shares are as the DFT code divides it among the atoms, and another division would give other shares.", "zero_of_the_shifts": "The blank only adds HfO₂ to HfO₂, which should shift nothing, yet its vacuum step lies 0.26 ± 0.05 V from that of the stack with no layer, for an unknown cause. So the zero of these shifts is unsure by about that much, and those from the blank were mostly more negative than the measured ones. This layer's mean shift is negative from the blank and positive from the stack with no layer, so the calculation doesn't show which way it moves a threshold.", "threshold_shift_of_all_cells_V": {"mean": -0.091, "standard_error": 0.069, "cells": 128, "mean_from_the_stack_with_no_layer": 0.173}, "r2SCAN": {"vacuum_step_hafnia_less_silica_eV": -1.536, "slab_gap_eV": 3.553, "highest_filled_state_shares": {"O": 0.96, "Si": 0.03, "Hf": 0.0, "In": 0.0, "Ga": 0.01}, "lowest_empty_state_shares": {"O": 0.55, "Si": 0.03, "Hf": 0.1, "In": 0.22, "Ga": 0.09}, "threshold_shift_V": 0.585, "largest_force_left_eV_per_angstrom": 0.166, "dopants": {"Ga": {"effective_coordination_number": 4.34, "oxygen_bond_angstrom": 1.9, "share_of_its_oxygens_on_Si": 0.62, "share_of_its_oxygens_on_Hf": 0.44}, "In": {"effective_coordination_number": 4.73, "oxygen_bond_angstrom": 2.124, "share_of_its_oxygens_on_Si": 0.37, "share_of_its_oxygens_on_Hf": 0.68}}, "Si_O_Si_bridges": 39, "oxygens_on_one_Si": 18, "O_O_bonds": 0}, "structure_from_the_learned_potentials": {"cell_angstrom": [10.5, 10.5, 28.0], "elements": "O O O O Si O O Si O O O Si O O Si O O Si O O O O O O O O O O Si O Si O Si O O Si O Si O O O O Si O Si O O Si O O Si Si Si O O Si O O O O O Si Si O Si Si O Si Si Si O O O O O O O O O O Hf Hf Hf Hf Hf O Hf O O Hf Hf O O O O O O O O Hf O O O Hf Hf O Hf O O Hf Hf O Hf O O Hf O O O O O O Hf O O Hf Hf Hf O O Hf Hf Hf O Hf O O O O O O O O O O In O O In Ga O Ga Ga O O O O In O In O Ga O O", "tags": "01000010101100001000110010110110011101110110101010101000111111100011011021212121222121112212122222112212122111122221211112211211211122221111122111111111111111111111", "positions_angstrom": [[1.927, 1.31, 7.405], [7.397, 8.477, 12.853], [3.949, 4.829, 5.634], [0.362, 1.265, 5.284], [1.901, 1.433, 5.772], [4.692, 8.739, 5.15], [7.618, 3.422, 12.928], [2.369, 4.428, 5.764], [10.121, 8.326, 14.368], [0.579, 6.617, 7.208], [2.696, 4.534, 14.312], [5.094, 5.391, 11.204], [9.398, 4.539, 6.985], [5.057, 4.369, 7.835], [8.849, 8.543, 5.83], [2.846, 0.21, 5.258], [5.602, 2.206, 13.738], [0.757, 1.27, 8.522], [10.086, 7.746, 5.108], [2.122, 8.178, 5.629], [10.454, 0.817, 14.458], [8.792, 5.782, 12.122], [7.41, 8.107, 5.197], [7.438, 3.297, 8.21], [1.864, 3.904, 11.702], [5.612, 6.641, 6.444], [4.859, 7.972, 9.333], [0.582, 8.913, 11.678], [5.364, 5.053, 6.404], [1.045, 1.476, 12.115], [2.698, 4.858, 12.703], [6.166, 9.104, 7.268], [8.04, 3.655, 6.733], [2.134, 6.383, 12.68], [9.961, 5.767, 9.04], [9.27, 7.335, 8.812], [9.86, 1.13, 7.717], [1.298, 0.909, 13.614], [5.146, 2.403, 9.53], [0.773, 2.539, 9.596], [2.357, 2.89, 5.21], [7.983, 7.373, 9.785], [5.38, 9.894, 16.016], [6.804, 4.389, 5.923], [0.768, 2.808, 11.22], [1.598, 4.3, 7.22], [7.892, 0.883, 13.731], [5.981, 8.136, 5.96], [6.646, 1.319, 11.379], [1.528, 5.65, 5.009], [5.23, 1.123, 10.526], [9.491, 1.085, 6.13], [5.994, 3.638, 8.941], [8.904, 10.156, 5.678], [3.611, 9.394, 7.456], [0.962, 7.053, 5.691], [5.999, 6.52, 11.931], [10.332, 8.401, 9.3], [3.816, 6.06, 10.458], [1.116, 0.056, 9.532], [6.135, 4.609, 10.245], [7.009, 1.859, 12.854], [3.709, 7.689, 10.444], [8.875, 8.168, 7.404], [4.966, 9.235, 8.347], [0.256, 5.11, 7.723], [2.328, 8.212, 9.837], [9.044, 4.324, 12.652], [3.306, 9.262, 5.856], [0.986, 9.062, 10.123], [5.227, 10.426, 9.438], [8.444, 2.309, 5.91], [2.63, 6.523, 22.929], [2.846, 10.256, 19.31], [2.626, 1.274, 22.932], [3.839, 8.379, 11.925], [6.128, 8.963, 22.987], [9.601, 10.246, 19.275], [4.375, 1.313, 20.977], [4.105, 0.989, 11.689], [9.629, 5.152, 21.457], [4.378, 2.566, 22.561], [0.879, 7.815, 22.559], [3.262, 5.955, 15.599], [7.877, 7.816, 22.559], [8.666, 0.055, 16.394], [0.975, 6.059, 18.856], [8.536, 7.495, 16.716], [7.877, 1.316, 20.976], [0.878, 2.565, 22.56], [0.978, 9.462, 18.848], [2.629, 8.964, 22.991], [2.127, 10.014, 13.596], [0.88, 4.037, 21.171], [0.874, 1.315, 20.975], [2.629, 3.715, 22.989], [9.627, 6.52, 22.929], [7.875, 6.566, 20.974], [5.315, 4.732, 16.357], [1.413, 8.165, 13.273], [6.126, 6.522, 22.929], [9.628, 3.711, 22.982], [2.274, 7.743, 18.842], [2.631, 10.402, 21.462], [0.042, 7.861, 16.282], [6.128, 1.273, 22.932], [6.128, 5.152, 21.458], [7.554, 5.572, 15.043], [0.834, 9.527, 16.945], [8.3, 6.844, 18.757], [7.888, 0.288, 18.283], [7.878, 9.289, 21.171], [6.128, 10.402, 21.461], [9.629, 8.96, 22.982], [6.129, 3.714, 22.986], [9.325, 4.662, 15.924], [4.376, 6.563, 20.972], [5.907, 0.708, 16.809], [6.076, 10.381, 19.289], [0.215, 2.957, 16.287], [6.009, 5.142, 19.371], [4.378, 4.037, 21.172], [4.378, 7.814, 22.559], [10.207, 7.752, 18.672], [4.911, 6.853, 14.84], [7.879, 2.566, 22.56], [4.401, 0.966, 18.396], [6.464, 6.691, 16.329], [4.378, 9.287, 21.172], [2.643, 5.028, 19.357], [4.307, 4.516, 18.265], [4.339, 8.122, 18.812], [9.63, 10.402, 21.459], [0.882, 9.288, 21.173], [2.629, 5.152, 21.459], [7.878, 4.038, 21.17], [5.267, 2.772, 18.596], [7.871, 5.251, 17.558], [8.156, 3.003, 15.796], [3.039, 1.735, 17.237], [9.642, 5.301, 19.39], [9.628, 1.27, 22.932], [0.877, 6.563, 20.975], [4.275, 6.58, 17.527], [2.494, 1.849, 14.364], [7.315, 3.624, 18.891], [9.866, 4.45, 14.051], [0.303, 5.857, 16.899], [6.406, 3.768, 14.898], [4.062, 1.061, 13.521], [6.518, 8.763, 15.659], [2.074, 2.801, 16.099], [9.434, 1.634, 15.737], [6.445, 7.654, 18.388], [9.8, 3.368, 11.59], [8.379, 2.099, 18.307], [2.746, 4.41, 16.853], [8.351, 9.512, 14.421], [4.756, 10.105, 14.501], [5.375, 8.163, 13.261], [1.879, 7.368, 15.308], [7.748, 7.116, 11.551], [4.31, 4.569, 12.378], [4.341, 9.356, 17.213]]}, "structure_after_r2SCAN": {"cell_angstrom": [10.5, 10.5, 28.0], "elements": "O O O O Si O O Si O O O Si O O Si O O Si O O O O O O O O O O Si O Si O Si O O Si O Si O O O O Si O Si O O Si O O Si Si Si O O Si O O O O O Si Si O Si Si O Si Si Si O O O O O O O O O O Hf Hf Hf Hf Hf O Hf O O Hf Hf O O O O O O O O Hf O O O Hf Hf O Hf O O Hf Hf O Hf O O Hf O O O O O O Hf O O Hf Hf Hf O O Hf Hf Hf O Hf O O O O O O O O O O In O O In Ga O Ga Ga O O O O In O In O Ga O O", "tags": "01000010101100001000110010110110011101110110101010101000111111100011011021212121222121112212122222112212122111122221211112211211211122221111122111111111111111111111", "positions_angstrom": [[1.927, 1.31, 7.405], [7.582, 8.405, 12.605], [3.949, 4.829, 5.634], [0.362, 1.265, 5.284], [1.901, 1.433, 5.772], [4.692, 8.739, 5.15], [7.722, 3.307, 12.748], [2.369, 4.428, 5.764], [10.427, 8.265, 14.132], [0.579, 6.617, 7.208], [2.798, 4.417, 14.323], [5.108, 5.328, 11.144], [9.398, 4.539, 6.985], [5.057, 4.369, 7.835], [8.849, 8.543, 5.83], [2.846, 0.21, 5.258], [5.776, 1.995, 13.575], [0.757, 1.27, 8.522], [10.086, 7.746, 5.108], [2.122, 8.178, 5.629], [10.671, 0.725, 14.393], [8.83, 5.666, 11.913], [7.41, 8.107, 5.197], [7.438, 3.297, 8.21], [1.924, 3.834, 11.679], [5.612, 6.641, 6.444], [4.832, 7.976, 9.335], [0.78, 9.001, 11.686], [5.364, 5.053, 6.404], [1.174, 1.434, 12.073], [2.775, 4.731, 12.695], [6.166, 9.104, 7.268], [8.04, 3.655, 6.733], [2.246, 6.251, 12.654], [9.995, 5.742, 9.047], [9.233, 7.276, 8.774], [9.86, 1.13, 7.717], [1.51, 0.893, 13.561], [5.092, 2.391, 9.436], [0.921, 2.51, 9.557], [2.357, 2.89, 5.21], [7.842, 7.183, 9.583], [5.722, 9.733, 15.754], [6.804, 4.389, 5.923], [0.858, 2.735, 11.167], [1.598, 4.3, 7.22], [8.114, 0.748, 13.385], [5.981, 8.136, 5.96], [6.747, 1.298, 11.142], [1.528, 5.65, 5.009], [5.28, 1.122, 10.418], [9.491, 1.085, 6.13], [5.992, 3.614, 8.908], [8.904, 10.156, 5.678], [3.611, 9.394, 7.456], [0.962, 7.053, 5.691], [6.013, 6.502, 11.788], [10.16, 8.326, 9.527], [3.829, 5.97, 10.374], [1.071, -0.028, 9.436], [6.164, 4.529, 10.235], [7.146, 1.73, 12.633], [3.65, 7.589, 10.358], [8.875, 8.168, 7.404], [4.966, 9.235, 8.347], [0.256, 5.11, 7.723], [2.252, 8.076, 9.744], [9.122, 4.212, 12.417], [3.306, 9.262, 5.856], [0.96, 9.01, 10.088], [5.294, 10.423, 9.364], [8.444, 2.309, 5.91], [3.109, 6.255, 22.559], [3.287, 10.107, 18.948], [3.105, 1.006, 22.562], [3.77, 8.25, 11.88], [6.607, 8.695, 22.618], [10.075, 9.957, 18.968], [4.854, 1.046, 20.608], [4.196, 0.916, 11.587], [10.107, 4.884, 21.088], [4.857, 2.299, 22.192], [1.358, 7.548, 22.19], [3.588, 6.001, 15.424], [8.356, 7.548, 22.189], [8.967, -0.139, 16.192], [1.512, 5.748, 18.35], [8.848, 7.391, 16.47], [8.356, 1.048, 20.607], [1.357, 2.298, 22.19], [1.481, 9.185, 18.535], [3.108, 8.696, 22.621], [2.466, 10.075, 13.479], [1.358, 3.769, 20.802], [1.353, 1.047, 20.606], [3.107, 3.447, 22.619], [10.106, 6.252, 22.56], [8.354, 6.298, 20.605], [5.458, 4.462, 16.029], [1.823, 8.166, 13.102], [6.605, 6.255, 22.56], [10.107, 3.444, 22.613], [2.753, 7.488, 18.461], [3.109, 10.134, 21.093], [0.331, 7.809, 16.019], [6.607, 1.006, 22.562], [6.607, 4.884, 21.089], [7.79, 5.399, 14.8], [1.212, 9.454, 16.677], [8.798, 6.627, 18.441], [8.395, 0.091, 18.11], [8.356, 9.021, 20.802], [6.607, 10.135, 21.092], [10.108, 8.692, 22.613], [6.608, 3.446, 22.616], [9.63, 4.542, 15.604], [4.855, 6.296, 20.603], [6.133, 0.643, 16.421], [6.518, 10.198, 18.933], [0.555, 2.945, 16.102], [6.408, 4.849, 19.008], [4.857, 3.769, 20.802], [4.856, 7.546, 22.19], [10.704, 7.501, 18.309], [5.242, 6.779, 14.614], [8.357, 2.299, 22.19], [4.876, 0.816, 18.111], [6.815, 6.589, 16.082], [4.857, 9.019, 20.803], [3.158, 4.803, 19.092], [4.693, 4.124, 17.919], [4.848, 7.871, 18.559], [10.108, 10.134, 21.09], [1.361, 9.02, 20.803], [3.107, 4.884, 21.09], [8.356, 3.771, 20.801], [5.907, 2.486, 18.372], [8.251, 5.097, 17.245], [8.462, 2.849, 15.615], [3.68, 2.286, 17.148], [10.148, 5.046, 18.992], [10.107, 1.002, 22.562], [1.356, 6.295, 20.605], [4.802, 6.419, 17.202], [2.72, 1.815, 14.309], [7.834, 3.412, 18.501], [10.075, 4.31, 13.724], [0.554, 5.786, 16.436], [6.689, 3.525, 14.731], [4.19, 0.88, 13.407], [6.889, 8.649, 15.398], [2.424, 3.034, 15.838], [9.774, 1.532, 15.791], [6.891, 7.473, 18.199], [9.843, 3.231, 11.363], [9.031, 1.889, 17.991], [2.801, 4.703, 16.796], [8.689, 9.454, 14.101], [5.007, 9.897, 14.271], [5.557, 8.148, 13.058], [2.269, 7.44, 15.118], [7.789, 6.996, 11.364], [4.376, 4.502, 12.341], [4.762, 9.171, 16.981]]}, "run_times": ["melt and quench of 2 cells with the learned potential PET-MAD, 64 runs (164 atoms): 2,065 to 4,685 s each on 4 vCPUs (AMD EPYC, Intel Xeon).", "r²SCAN relaxation, 128 runs (164 atoms): 97 to 764 s each on 16 vCPUs (AMD EPYC, Intel Xeon).", "HSE06 single point, 4 runs (164 atoms): 404 to 773 s each on 16 vCPUs (AMD EPYC, Intel Xeon)."]}